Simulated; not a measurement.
{"formula": "Ba4GeSI2", "space_group": "P2/m", "property": "band gap", "method": {"name": "HSE06, without phonons or spin–orbit coupling, but for the values that name the coupling", "program": "dft", "known_error": "In our tests on 27 semiconductors to which it gave under 1 eV, HSE06 missed the measured gap by 0.2 eV on average."}, "notes": ["The change that spin–orbit coupling makes to the gap is from HSE06 made self-consistent with it.", "Coordinates of k are in the reciprocal axes of the conventional cell."], "caution": "Some of these results are doubtful; see the notes after them.", "structure": {"cell": {"a": 8.149, "b": 4.8, "c": 8.726, "beta": 108.78}, "sites": [["Ba", "2m", 0.2633, 0, 0.7982], ["Ba", "2n", 0.2356, 0.5, 0.2085], ["Ge", "1a", 0, 0, 0], ["S", "1e", 0.5, 0.5, 0], ["I", "1f", 0, 0.5, 0.5], ["I", "1g", 0.5, 0, 0.5]], "relaxed_in": "r²SCAN+rVV10", "starting_structure": "a calculated one from the Alexandria database"}, "values": {"band_gap_eV": 0.31, "gap_type": "direct", "valence_top_at": "Γ", "conduction_bottom_at": "Γ", "least_direct_gap_eV": 0.31, "band_gap_with_spin_orbit_eV": 0.3, "least_direct_gap_with_spin_orbit_eV": 0.3}, "ground_state": {"method": "r²SCAN+rVV10", "program": "dft", "energy_above_hull_meV_per_atom": 15, "band_gap_eV": 0.0, "band_gap_with_spin_orbit_eV": 0.0, "magnetic_order": "none"}, "notes_on_the_results": {"notes": ["The conduction bands are as low at the zone-boundary point k = (0.5, 0.5, −0.5), to within 0.01 eV.", "In so narrow a gap the coupling may have inverted the bands, which this calculation doesn't check.", "The remaining notes are on the crystal's structure and ground state.", "The ground state's bands, in r²SCAN+rVV10, touch or overlap only slightly, and that functional can close a real gap."]}, "run_times": {"this_property": ["HSE06 single point with band energies, 9 runs (8 atoms): from 14 s (50 k-points, bands at 5 k-points) to 36 s (45 k-points, bands at 7 k-points) on 16 vCPUs, summing to 3.4 min.", "HSE06+SOC single point with band energies, 3 runs (8 atoms, 45 k-points): from 2.2 min (bands at 1 k-point) to 3.3 min (bands at 7 k-points) on 32 vCPUs (Intel Xeon), summing to 8.4 min.", "Together these used 5.4 vCPU-hours."]}}